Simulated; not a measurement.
{"formula": "PdV4Se8", "space_group": "F-43m", "property": "electric field gradients and quadrupole couplings", "method": {"name": "r²SCAN", "program": "dft", "known_error": "In our tests on 74 crystals, none a known magnet or with a U, 83 quadrupole couplings lay typically 10% from the measured ones, but small ones can be far off, and in four salts with nearly degenerate d orbitals Fe's Mössbauer splittings were mostly 1.6 to 3 times too large."}, "notes": ["The gradients are for atoms at rest. Vzz is the tensor's principal value of largest size. A coupling is the size of eQVzz/h, for the isotope's tabulated quadrupole moment Q (Stone, IAEA, INDC(NDS)-0833, 2021). A site's number counts its element's sites in the structure's order.", "The gradients are those of the magnetic state, whose order, uneven filling of the orbitals or slight distortion can give a site a gradient or an asymmetry that the structure's symmetry forbids. Where it makes a site's atoms differ, the largest is given. An NQR line leaves out the hyperfine field of that order, which would split it.", "The remaining notes are on the crystal's structure and ground state.", "Without a U, r²SCAN can turn an insulating sulfide or selenide with moments into a metal, as r²SCAN did GaV₄S₈ in our tests, though most such metals had no gap in HSE06 either.", "r²SCAN can give a metal moments that are too large, or that the real one lacks, and can choose the wrong order."], "caution": "Some of these results are doubtful; see the notes after them.", "values": {"sites": {"Pd": {"Vzz_1e21_V_per_m2": 0.0}, "V": {"Vzz_1e21_V_per_m2": 0.01}, "Se1": {"Vzz_1e21_V_per_m2": 13.6, "asymmetry": 0.0}, "Se2": {"Vzz_1e21_V_per_m2": -6.66, "asymmetry": 0.0}}}, "structure": {"cell": {"a": 10.269}, "sites": [["Pd", "4a", 0, 0, 0], ["V", "16e", 0.3905, 0.3905, 0.3905], ["Se", "16e", 0.1381, 0.1381, 0.1381], ["Se", "16e", 0.6281, 0.6281, 0.6281]], "relaxed_in": "r²SCAN", "starting_structure": "a calculated one from the Alexandria database"}, "ground_state": {"method": "r²SCAN", "program": "dft", "energy_above_hull_meV_per_atom": 60, "magnetic_order": "ferromagnetic"}, "notes_on_the_results": {"notes": ["At V, a coarser mesh of k-points changes the gradient by 100%.", "Among the atoms of V, Vzz lies along 4 different directions.", "By Löwdin's projections, V's d orbitals hold 3.74 electrons, and dxy + dx²−y² − (dxz + dyz)/2 − dz² is −0.02, with z along the axis of Vzz. These counts move charge from anions to cations, so they compare only between sites with like neighbours, and to about 0.03 electron. A positive imbalance makes Vzz more positive, but uneven p orbitals, which aren't counted, often outweigh it.", "At Se1 and Se2, a coarser mesh of k-points may change the gradient by up to a quarter, or by 0.04 × 10²¹ V/m² where it is small.", "At V the asymmetry comes out as 0.00, with Vzz along ⟨111⟩, and 51V's coupling and highest NQR line as 0.017 and 0.004 MHz. Only Vzz is given as a value, and it shows only that the gradient is near zero, since in a metal so small a one may be mostly the k-mesh's noise."]}, "run_times": {"this_property": ["r²SCAN single point with electric field gradients (13 atoms, 9×9×9 k-mesh, spin-polarised): 97 s on 16 vCPUs (Intel Xeon).", "r²SCAN single point with electric field gradients (13 atoms, 7×7×7 k-mesh, spin-polarised): 47 s on 4 vCPUs (AMD EPYC).", "r²SCAN single point (13 atoms, 8×8×8 k-mesh, spin-polarised): 93 s on 16 vCPUs (Intel Xeon).", "Together these used 54 vCPU-minutes."]}}